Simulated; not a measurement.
{"title": "Dissociative adsorption, on bare Cu(111): HfCl₄ dissociates at its bond to Cl", "sort": "dissociative adsorption", "process": "Steps of this sort occur in chemical vapour and atomic layer deposition. These molecules and this surface are one of many combinations that were calculated for comparison, and need not be a working process.", "equation": "HfCl₄ → HfCl₃* + Cl*", "notation": "A star marks what is bound to the surface.", "surface": "bare Cu(111)", "molecules": ["HfCl₄, hafnium tetrachloride"], "series": [{"series": "on several surfaces: HfCl₄ dissociates at its bond to Cl", "what_changes": "the surface", "here": "bare Cu(111)"}, {"series": "on bare Cu(111): MCl₄ dissociates at its bond to Cl", "what_changes": "the central atom M", "here": "Hf"}, {"series": "on bare Cu(111): HfL₄ dissociates at its bond to L", "what_changes": "the ligand L", "here": "Cl"}], "method": {"slab": "The slab was cut from the bulk crystal, with 4 atomic layers. The lowest 2 are held at the bulk's places. The cell has r²SCAN+rVV10's own lattice constants. For this record DFT relaxed all but the 32 held atoms of the slab's 64 (Cu₆₄), in a periodic cell of 10.07 by 10.07 Å at 120° (0.88 nm²) that is 22.5 Å high.", "dft": "Plane-wave PAW DFT in our DFT code, with a cutoff of 510 eV (around which the plane waves fade out), a 4×4 mesh of k-points shifted from Γ by 0.5 and 0.5 of a step, Gaussian smearing of 0.2 eV and a dipole correction. Each gas is one molecule in a box, at the same cutoff. Structures were converged on r²SCAN+rVV10's own forces, to 0.03 eV/Å unless a doubt says otherwise, by our optimiser, in which a learned potential only chooses the next point. Each energy is then a single point with a search for lower electronic states, magnetic ones included. The values in rev-vdW-DF2 and RPBE are such single points on r²SCAN+rVV10's structures, and not those methods' own minima or saddles. RPBE has no dispersion term, so can put a state that dispersion binds, as it does a large adsorbed molecule, far too high.", "search": "Paths were searched with the potential PET-MAD (PET-MAD-S 1.6, learned from r²SCAN without spin), with D3(BJ) added. From 6 choices of reacting atoms it relaxed 215 poses with the bonds half made, tried to climb from 32 of them to saddles, and drove the bonds from 20 other starts, and found 52 paths, repeats included. The choices were of these sorts: over one Cu atom; with the molecule's Hf brought to a Cu atom bonded to nine Cu, and its Cl to a Cu atom bonded to nine Cu; with only the ligand brought to a Cu atom bonded to nine Cu. A second learned potential made 160 further searches for saddles and relaxed 200 poses of the adsorbed gas. 10 of the lowest paths were then tried in DFT. The record gives one that runs downhill from the gas if there is one, and otherwise the lowest, preferring those without side reactions. Each saddle has a negative curvature in DFT, and was followed down on both sides. A lower path, or another reaction altogether, may exist. Any barrier between the gas and the path's start wasn't searched for in DFT.", "zero_point_terms": "They are harmonic, from the vibrations of 7 atoms at and around the reacting bonds, with all the others held. Each is for r²SCAN+rVV10's own states, and needn't suit a method whose value is between others.", "warnings": "The optimiser's points go through the program's interface for dynamics, which can warn of a trajectory's energy whenever the search jumps to an unrelated structure. A real change of electronic state at a given structure shows against its single point, and is then listed as a doubt."}, "known_errors": ["This sort of step missed our check against measurements. Against 10 barriers from the gas to the dissociation of H₂, CH₄ and NH₃ on elemental metals, derived from experiments, r²SCAN+rVV10 was off by 0.34 eV on average (55% of their mean size), and too low in 9. Of 24 differences over 0.3 eV between those cases, r²SCAN+rVV10 had the right sign in 24, and was off by 0.26 eV (35%) on average. Most of the references are for a rigid face, where ours relaxes. That of H₂ on Ru is on the way in from the gas, where ours is a later saddle. No precursor was checked.", "In 97 random steps of this kind, searched with one potential, a second search with twice the tries found a path more than 0.1 eV lower, or one with no barrier, in 16, where barriers averaged 0.9 eV. Three slower ones hadn't ended, and neither search can find a mechanism that wasn't among its routes.", "On our structures, mostly of non-metals, VASP's single points repeated 133 of r²SCAN+rVV10's barriers to 0.008 eV on average (1% of their mean size), and 159 reaction energies to 0.012 eV (1%). A finer k-mesh moved such values by under 0.01 eV on average (under 1%), and by 0.17 eV at most.", "Energies are electronic ones, extrapolated to no smearing, with no zero-point, thermal or entropy terms and no spin–orbit coupling. They hold for this slab and coverage, and the slab's size wasn't varied for this case."], "reacting_bonds": {"site_and_mechanism": "with the molecule's Hf brought to a Cu atom bonded to nine Cu, and its Cl to a Cu atom bonded to nine Cu", "bonds_to_break": ["Hf65–Cl67"], "pairs_that_the_search_drew_together": ["Hf65–Cu60", "Cl67–Cu59"]}, "outcome": "One saddle was found on the path.", "values": [{"quantity": "barrier", "definition": "The energy of the saddle less that of the adsorbed complex. The path itself starts 0.05 eV above the latter, and no barrier between those two was calculated. In rev-vdW-DF2 and RPBE, another of the path's saddles or minima gives a larger value, which is the one given.", "eV": {"r²SCAN+rVV10": 0.13, "rev-vdW-DF2": 0.11, "RPBE": 0.17}, "agreement": "The slab's 2 methods with dispersion span 0.02 eV, or 15% of r²SCAN+rVV10's value.", "zero_point_term_to_add_eV": {"r²SCAN+rVV10": -0.01}}, {"quantity": "saddle's energy from the gas", "definition": "The energy of the saddle less that of the reactants apart. It's negative where the saddle lies below the gas's level.", "eV": {"r²SCAN+rVV10": -1.11, "rev-vdW-DF2": -0.63, "RPBE": 0.82}, "agreement": "The slab's 2 methods with dispersion agree on the sign, and span 0.48 eV, or 43% of r²SCAN+rVV10's value. RPBE, without dispersion, has the opposite sign to r²SCAN+rVV10.", "zero_point_term_to_add_eV": {"r²SCAN+rVV10": 0.0}}, {"quantity": "reverse barrier", "definition": "The energy of the saddle less that of the path's end.", "eV": {"r²SCAN+rVV10": 0.04, "rev-vdW-DF2": 0.04, "RPBE": 0.1}, "agreement": "The slab's 2 methods with dispersion span 0.00 eV.", "zero_point_term_to_add_eV": {"r²SCAN+rVV10": 0.0}}, {"quantity": "largest rise", "definition": "Each method's own largest rise from one state to a later one, between the reactants and the products, among the states that it calculated. In r²SCAN+rVV10 it's from the adsorbed complex to the saddle.", "eV": {"r²SCAN+rVV10": 0.13, "rev-vdW-DF2": 0.11, "RPBE": 0.86}, "agreement": "The slab's 2 methods with dispersion span 0.02 eV, or 15% of r²SCAN+rVV10's value.", "zero_point_term_to_add_eV": {"r²SCAN+rVV10": -0.01}}, {"quantity": "adsorption energy", "definition": "The energy of the adsorbed complex less that of the reactants apart. It's negative where the gas binds, before it reacts. Only places near the reacting sites were searched.", "eV": {"r²SCAN+rVV10": -1.24, "rev-vdW-DF2": -0.72, "RPBE": 0.86}, "agreement": "The slab's 2 methods with dispersion agree on the sign, and span 0.52 eV, or 42% of r²SCAN+rVV10's value. RPBE, without dispersion, has the opposite sign to r²SCAN+rVV10.", "zero_point_term_to_add_eV": {"r²SCAN+rVV10": 0.01}}, {"quantity": "reaction energy", "definition": "The energy of the path's end less that of the reactants apart. It's negative where the step releases energy. The product is the minimum in which this path ends, and may not be the lowest.", "eV": {"r²SCAN+rVV10": -1.15, "rev-vdW-DF2": -0.68, "RPBE": 0.72}, "agreement": "The slab's 2 methods with dispersion agree on the sign, and span 0.47 eV, or 41% of r²SCAN+rVV10's value. RPBE, without dispersion, has the opposite sign to r²SCAN+rVV10.", "zero_point_term_to_add_eV": {"r²SCAN+rVV10": 0.0}}, {"quantity": "reaction energy to the lowest product found", "definition": "The same equation's energy, to the lowest product of a separate search over sites and conformers, which a learned potential proposed and DFT relaxed. No path to that product was calculated. This case's series take this value. Its route or site, before it relaxed: with only the ligand brought to a Cu atom bonded to nine Cu. In it Hf65 is bonded to Cl69, Cl66, Cl68 and Cu53; Cl67 is bonded to Cu60, Cu64 and Cu59.", "eV": {"r²SCAN+rVV10": -1.23, "rev-vdW-DF2": -0.73, "RPBE": 0.67}, "agreement": "The slab's 2 methods with dispersion agree on the sign, and span 0.50 eV, or 41% of r²SCAN+rVV10's value. RPBE, without dispersion, has the opposite sign to r²SCAN+rVV10."}], "rate_constants": {"about": "log₁₀ of rates in s⁻¹ over one saddle at one site, by harmonic transition-state theory. Each takes its method's energies, and r²SCAN+rVV10's quantum vibrations of the atoms that the zero-point terms cover, with those under 50 cm⁻¹ raised to that. The spread is that of the methods with dispersion. It isn't the whole error, since tunnelling, other paths, anharmonic motion and the other atoms' entropy are left out. None is given where a barrier is too low for the theory, or from a molecule that the method binds by under 3kT. They haven't been checked against measurements, and aren't rates of growth or etching.", "tables": [{"of": "From the adsorbed complex over the saddle. The molecule can desorb instead, so this doesn't rank gases by how readily they react. In RPBE another saddle or minimum gives a larger rise, so there the step is probably slower.", "rates": [{"celsius": 100, "log10_per_second": {"r²SCAN+rVV10": 11.2, "rev-vdW-DF2": 11.8, "RPBE": null}, "spread_in_decades": 0.6}, {"celsius": 200, "log10_per_second": {"r²SCAN+rVV10": 11.6, "rev-vdW-DF2": 12.1, "RPBE": null}, "spread_in_decades": 0.5}, {"celsius": 300, "log10_per_second": {"r²SCAN+rVV10": 11.8, "rev-vdW-DF2": null, "RPBE": null}}, {"celsius": 400, "log10_per_second": {"r²SCAN+rVV10": 12.0, "rev-vdW-DF2": null, "RPBE": null}}]}, {"of": "Backwards from the path's end over the saddle.", "rates": [{"celsius": 100, "log10_per_second": {"r²SCAN+rVV10": 11.6, "rev-vdW-DF2": 11.5, "RPBE": 10.7}, "spread_in_decades": 0.1}, {"celsius": 200, "log10_per_second": {"r²SCAN+rVV10": 11.7, "rev-vdW-DF2": 11.7, "RPBE": 11.0}, "spread_in_decades": 0.0}, {"celsius": 300, "log10_per_second": {"r²SCAN+rVV10": 11.8, "rev-vdW-DF2": 11.7, "RPBE": 11.2}, "spread_in_decades": 0.1}, {"celsius": 400, "log10_per_second": {"r²SCAN+rVV10": 11.8, "rev-vdW-DF2": 11.8, "RPBE": 11.3}, "spread_in_decades": 0.0}]}]}, "notes": ["In the potential, 7 of the 52 paths that were found reached the product with no saddle."], "states": {"about": "All of these are r²SCAN+rVV10's, unless a key names another method. An atom's number is its place in the cell, and a bonded neighbour is any atom within about 1.3 times the sum of the covalent radii, which at a saddle can be a mere contact. Energies count from the surface before the step, with any arriving gas far away. An imaginary wavenumber is from DFT's curvature along a direction that the optimiser's model gave, so its size is a lower limit. Where a molecule has no bound empty level, its LUMO is a state of its box. A d band's centre is taken from 10 eV below the Fermi level to 5 eV above. The dipole is the whole cell's, and is positive where its positive end is on top.", "in_order": [{"state": "the surface before the step", "is": "a minimum", "bonded_neighbours_Å": {"Cu59": "9 Cu at 2.50 to 2.52", "Cu60": "9 Cu at 2.50 to 2.52"}, "bader_charges_e": {"Cu59": -0.03, "Cu60": -0.03}, "work_function_eV": 4.93, "d_band_centres_from_the_fermi_level_eV": {"Cu59": -2.64, "Cu60": -2.64}, "dipole_e_Å": 0.0}, {"state": "the arriving gas", "is": "a molecule of HfCl₄", "lengths_Å": {"Hf65–Cl67": 2.3}, "bonded_neighbours_Å": {"Hf65": "Cl69 2.30, Cl66 2.30, Cl68 2.30, Cl67 2.30", "Cl67": "Hf65 2.30"}, "bader_charges_e": {"Hf65": 2.39, "Cl67": -0.6}, "homo_lumo_gap_eV": {"r²SCAN+rVV10": 5.88}}, {"state": "the adsorbed complex", "is": "a minimum off the path, the lowest that was found with the gas whole, which may lie at another site", "energy_eV": -1.24, "lengths_Å": {"Hf65–Cl67": 2.47, "Hf65–Cu59": 2.51, "Cl67–Cu60": 2.43}, "bonded_neighbours_Å": {"Cu59": "9 Cu at 2.42 to 2.59, Hf65 2.51", "Cu60": "Cl67 2.43, 9 Cu at 2.52 to 2.58, Hf65 3.20", "Hf65": "Cl66 2.33, Cl68 2.45, Cl67 2.47, Cl69 2.48, Cu59 2.51, Cu64 3.03, Cu60 3.20, Cu63 3.22", "Cl67": "Cu60 2.43, Hf65 2.47"}, "bader_charges_e": {"Cu59": -0.4, "Cu60": 0.11, "Hf65": 2.2, "Cl67": -0.62, "sum over the atoms from the gas": -0.3}, "work_function_eV": 5.24, "dipole_e_Å": -0.14, "other_bonds_since_the_reactants": "Cu59–Hf65, Cu60–Cl67, Cu63–Hf65, Cu63–Cl69, Cu64–Hf65 and Cu64–Cl68 formed"}, {"state": "the path's start", "is": "a minimum", "energy_eV": -1.19, "lengths_Å": {"Hf65–Cl67": 2.5, "Hf65–Cu60": 3.17, "Cl67–Cu59": 3.29}, "bonded_neighbours_Å": {"Cu59": "9 Cu at 2.48 to 2.55", "Cu60": "Cl67 2.35, 9 Cu at 2.51 to 2.58, Hf65 3.17", "Hf65": "Cl68 2.33, Cl66 2.33, Cl69 2.50, Cl67 2.50, Cu57 2.79, Cu61 2.81, Cu60 3.17, Cu62 3.21", "Cl67": "Cu60 2.35, Hf65 2.50"}, "bader_charges_e": {"Cu59": 0.01, "Cu60": 0.12, "Hf65": 2.25, "Cl67": -0.61, "sum over the atoms from the gas": -0.19}, "work_function_eV": 5.48, "dipole_e_Å": -0.26, "other_bonds_since_the_reactants": "Cu57–Hf65, Cu60–Cl67, Cu61–Hf65, Cu62–Hf65 and Cu62–Cl69 formed"}, {"state": "the saddle", "is": "a saddle", "energy_eV": -1.11, "lengths_Å": {"Hf65–Cl67": 3.04, "Hf65–Cu60": 2.86, "Cl67–Cu59": 2.46}, "imaginary_wavenumber_per_cm": 39, "bonded_neighbours_Å": {"Cu59": "Cl67 2.46, 9 Cu at 2.50 to 2.60", "Cu60": "Cl67 2.37, 9 Cu at 2.46 to 2.60, Hf65 2.86", "Hf65": "Cl68 2.32, Cl66 2.32, Cl69 2.37, Cl67 3.04, Cu57 2.77, Cu61 2.78, Cu60 2.86", "Cl67": "Cu60 2.37, Cu59 2.46, Cu55 2.47, Hf65 3.04"}, "bader_charges_e": {"Cu59": 0.11, "Cu60": 0.01, "Hf65": 2.19, "Cl67": -0.58, "sum over the atoms from the gas": -0.21}, "work_function_eV": 5.28, "dipole_e_Å": -0.16, "other_bonds_since_the_reactants": "Cu55–Cl67, Cu57–Hf65, Cu61–Hf65 and Cu62–Cl69 formed"}, {"state": "the path's end", "is": "a minimum", "energy_eV": -1.15, "lengths_Å": {"Hf65–Cl67": 3.85, "Hf65–Cu60": 3.18, "Cl67–Cu59": 2.35}, "bonded_neighbours_Å": {"Cu59": "Cl67 2.35, 9 Cu at 2.49 to 2.61", "Cu60": "Cl67 2.40, 9 Cu at 2.47 to 2.61, Hf65 3.18", "Hf65": "Cl68 2.32, Cl66 2.32, Cl69 2.34, Cu57 2.70, Cu61 2.74, Cu62 3.10, Cu60 3.18", "Cl67": "Cu59 2.35, Cu55 2.35, Cu60 2.40"}, "bader_charges_e": {"Cu59": 0.14, "Cu60": 0.08, "Hf65": 2.17, "Cl67": -0.55, "sum over the atoms from the gas": -0.2}, "work_function_eV": 5.25, "dipole_e_Å": -0.15, "other_bonds_since_the_reactants": "Cu55–Cl67, Cu57–Hf65, Cu60–Cl67, Cu61–Hf65 and Cu62–Hf65 formed"}]}, "structures": {"about": "Positions in Å of the reacting groups and the atoms that hold them, with the vacuum along +z. The slab is periodic in its plane, so two bonded atoms may be printed a cell apart. The minima and saddles are r²SCAN+rVV10's.", "the path's start": "Cu55 5.01 1.44 12.12; Cu57 5.02 5.82 12.08; Cu59 7.55 1.44 12.12; Cu60 6.28 3.65 12.24; Cu61 7.54 5.83 12.09; Cu62 6.29 7.99 12.25; Hf65 6.26 5.79 14.58; Cl66 8.28 5.86 15.74; Cl67 6.36 3.29 14.56; Cl68 4.26 5.70 15.76; Cl69 6.17 8.28 14.57", "the saddle": "Cu55 5.00 1.45 12.18; Cu57 5.02 5.81 12.08; Cu59 7.57 1.45 12.18; Cu60 6.29 3.70 12.16; Cu61 7.55 5.81 12.08; Cu62 6.29 7.98 12.26; Hf65 6.28 5.35 14.50; Cl66 8.25 4.79 15.59; Cl67 6.30 2.34 14.09; Cl68 4.33 4.77 15.61; Cl69 6.27 7.70 14.85", "the path's end": "Cu55 4.99 1.44 12.18; Cu57 5.03 5.83 12.09; Cu59 7.58 1.44 12.18; Cu60 6.28 3.70 12.23; Cu61 7.54 5.83 12.10; Cu62 6.28 7.99 12.22; Hf65 6.24 5.92 14.51; Cl66 8.13 5.02 15.49; Cl67 6.29 2.10 14.02; Cl68 4.37 4.99 15.52; Cl69 6.23 8.18 15.07"}, "run_times": ["search for the step's paths with the learned potential PET-MAD and D3(BJ) (69 atoms): 2,245 s on 16 vCPUs (AMD EPYC).", "first guesses at the step's saddles with the learned potential PET-MAD and D3(BJ) (69 atoms): 240 s on 16 vCPUs (AMD EPYC).", "searches for saddles and their ends with a learned potential, and not DFT, 3 runs (69 atoms): 14 to 124 s each on one shared H100.", "turning groups about their bonds, with no energies: 2 s on 4 vCPUs (AMD EPYC).", "relaxations with a learned potential, and not DFT, 2 runs (69 atoms): 16 to 35 s each on one shared H100.", "checks of the proposed structures with the learned potential PET-MAD and D3(BJ), 2 runs (69 atoms): 18 to 104 s each on 8 vCPUs (AMD EPYC).", "r²SCAN+rVV10 relaxation in our DFT code, with the learned potential PET-MAD choosing the steps, 9 runs (64 to 69 atoms): 60 to 648 s each on 16 vCPUs (AMD EPYC, Intel Xeon).", "r²SCAN+rVV10 single point in our DFT code, with a search for lower electronic states, 12 runs (64 to 69 atoms): 388 to 1,269 s each on 16 vCPUs (AMD EPYC).", "r²SCAN+rVV10 relaxation of a molecule in our DFT code, with the learned potential PET-MAD choosing the steps (5 atoms): 16 s on 8 vCPUs (AMD EPYC).", "r²SCAN+rVV10 single point of a molecule in our DFT code, with a search for lower electronic states (5 atoms): 28 s on 8 vCPUs (AMD EPYC).", "r²SCAN+rVV10 search for saddles and their ends in our DFT code, with the learned potential PET-MAD choosing the steps (69 atoms): 5,620 s on 16 vCPUs (AMD EPYC).", "search for the lowest product with the learned potential PET-MAD and D3(BJ) (69 atoms): 316 s on 16 vCPUs (AMD EPYC).", "rev-vdW-DF2 single point in our DFT code, with a search for lower electronic states, 2 runs (64 to 69 atoms): 186 to 461 s each on 16 vCPUs (AMD EPYC).", "RPBE single point in our DFT code, with a search for lower electronic states, 2 runs (64 to 69 atoms): 213 to 590 s each on 16 vCPUs (AMD EPYC).", "rev-vdW-DF2 single point of a molecule in our DFT code, with a search for lower electronic states (5 atoms): 20 s on 8 vCPUs (AMD EPYC).", "RPBE single point of a molecule in our DFT code, with a search for lower electronic states (5 atoms): 10 s on 8 vCPUs (AMD EPYC).", "rev-vdW-DF2 single points on 4 structures in our DFT code, with a search for lower electronic states (69 atoms): 1,394 s on 16 vCPUs (AMD EPYC).", "RPBE single points on 4 structures in our DFT code, with a search for lower electronic states (69 atoms): 1,686 s on 16 vCPUs (AMD EPYC).", "r²SCAN+rVV10 force constants by finite differences in our DFT code, 5 runs (64 to 69 atoms): 257 to 2,134 s each on 16 vCPUs (AMD EPYC).", "r²SCAN+rVV10 force constants by finite differences in our DFT code (5 atoms): 83 s on 8 vCPUs (AMD EPYC)."]}